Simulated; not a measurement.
{"formula": "VWMo14", "space_group": "Cmmm", "property": "electric field gradients and quadrupole couplings", "method": {"name": "r²SCAN", "program": "dft", "known_error": "In our tests on 74 crystals, 83 quadrupole couplings of various elements lay typically 10% from the measured ones, and within 25% four times in five, though small ones can be far off."}, "notes": ["Spin–orbit coupling is left out, which can move the gradients at and beside W. In our tests it moved some heavy elements' by next to nothing, and Bi's in Bi₂Se₃ by over half."], "caution": "Some of these results are doubtful; see the notes after them.", "structure": {"cell": {"a": 6.283, "b": 8.886, "c": 8.886}, "sites": [["V", "2a", 0, 0, 0], ["W", "2b", 0.5, 0, 0], ["Mo", "2c", 0.5, 0, 0.5], ["Mo", "2d", 0, 0, 0.5], ["Mo", "4e", 0.25, 0.25, 0], ["Mo", "4f", 0.25, 0.25, 0.5], ["Mo", "8n", 0, 0.2494, 0.2486], ["Mo", "8o", 0.2486, 0, 0.2485]], "relaxed_in": "r²SCAN", "starting_structure": "a calculated one from the Alexandria database"}, "values": {"sites": null}, "ground_state": {"method": "r²SCAN", "program": "dft", "energy_above_hull_meV_per_atom": 0, "magnetic_order": "none"}, "notes_on_the_results": {"notes": ["The gradients are for atoms at rest. Vzz is the tensor's principal value of largest size, in 10²¹ V/m², and η its asymmetry. C_Q is the size of eQVzz/h, for ⁵¹V, which has spin 7/2 and Q = −52 mb (Stone, IAEA, INDC(NDS)-0833, 2021). A site's number counts its element's sites in the structure's order. None is given as a value, since a gradient at V didn't settle.", "The gradient at V didn't settle, since its Vzz of about −0.17 changes by 0.08 on a coarser mesh of k-points.", "Vzz at other sites: W +0.67, Mo1 −0.25 (with η = 1.00, so of unsure sign), Mo2 −0.14, Mo3 −1.45, Mo4 +0.16, Mo5 +0.23, Mo6 −0.86. Vzz at W, Mo1, Mo2, Mo4, Mo5 and Mo6 is unsure, since it changes much with the k-points.", "At another element's site that isn't called unsure, a coarser mesh of k-points may change the gradient by up to a quarter, or by 0.04 × 10²¹ V/m² where it is small."]}, "run_times": {"this_property": ["r²SCAN single point with electric field gradients, 2 runs (16 atoms): 15 s (360 k-points) and 23 s (800 k-points) on 16 vCPUs (AMD EPYC)."]}}